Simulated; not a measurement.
{"formula": "Ce2H2ICl3", "space_group": "P3m1", "property": "electric field gradients and quadrupole couplings", "method": {"name": "r²SCAN+rVV10", "program": "dft", "known_error": "In our tests on 74 crystals, none a known magnet or with a U, 83 quadrupole couplings lay typically 10% from the measured ones, but small ones can be far off, and in four salts with nearly degenerate d orbitals Fe's Mössbauer splittings were mostly 1.6 to 3 times too large."}, "notes": ["The gradients are for atoms at rest. Vzz is the tensor's principal value of largest size. A coupling is the size of eQVzz/h, for the isotope's tabulated quadrupole moment Q (Stone, IAEA, INDC(NDS)-0833, 2021). A site's number counts its element's sites in the structure's order.", "Spin–orbit coupling is left out, which can move the gradients at and beside Ce and I. In our tests it moved some heavy elements' by next to nothing, and Bi's in Bi₂Se₃ by over half.", "Our tests had no ²H.", "The remaining notes are on the crystal's structure and ground state.", "r²SCAN leaves the 4f electron of trivalent Ce at the Fermi level, which can make an insulator a metal. A partly filled 4f shell has several states in r²SCAN, and a calculation can end in one that is up to 0.1 eV per atom above the lowest.", "Beside the open 4f shell of trivalent Ce, Eu or Yb, the gap in r²SCAN+rVV10 usually opens at the 4f levels, and was 4 to 8 times too narrow in our tests on five oxides.", "r²SCAN+rVV10 can choose the wrong magnetic order, or give one to a crystal that really has none."], "caution": "The crystal's structure or ground state is in some doubt; see the notes after the results.", "structure": {"cell": {"a": 4.021, "c": 13.504}, "sites": [["Ce", "1a", 0, 0, 0], ["Ce", "1a", 0, 0, 0.4694], ["H", "1b", "1/3", "2/3", 0.4694], ["H", "1c", "2/3", "1/3", 0.9956], ["I", "1b", "1/3", "2/3", 0.8349], ["Cl", "1b", "1/3", "2/3", 0.1279], ["Cl", "1c", "2/3", "1/3", 0.3397], ["Cl", "1c", "2/3", "1/3", 0.5991]], "relaxed_in": "r²SCAN+rVV10", "starting_structure": "a calculated one from the Open Quantum Materials Database"}, "values": {"sites": {"Ce1": {"Vzz_1e21_V_per_m2": null}, "Ce2": {"Vzz_1e21_V_per_m2": null}, "H1": {"Vzz_1e21_V_per_m2": -0.4, "asymmetry": 0.01, "isotope": "2H", "quadrupole_coupling_size_MHz": 0.028, "highest_NQR_line_MHz": 0.021}, "H2": {"Vzz_1e21_V_per_m2": -0.41, "asymmetry": 0.01, "isotope": "2H", "quadrupole_coupling_size_MHz": 0.029, "highest_NQR_line_MHz": 0.022}, "I": {"Vzz_1e21_V_per_m2": 8.27, "asymmetry": 0.08, "isotope": "127I", "quadrupole_coupling_size_MHz": 138, "highest_NQR_line_MHz": 41.2}, "Cl1": {"Vzz_1e21_V_per_m2": -0.187, "asymmetry": 0.55, "isotope": "35Cl", "quadrupole_coupling_size_MHz": 0.369, "highest_NQR_line_MHz": 0.193}, "Cl2": {"Vzz_1e21_V_per_m2": -0.63, "asymmetry": 0.22, "isotope": "35Cl", "quadrupole_coupling_size_MHz": 1.24, "highest_NQR_line_MHz": 0.624}, "Cl3": {"Vzz_1e21_V_per_m2": -0.6, "asymmetry": 0.26, "Vzz_axis": "at 43° to its shortest bond (to Ce)", "isotope": "35Cl", "quadrupole_coupling_size_MHz": 1.18, "highest_NQR_line_MHz": 0.595}}}, "ground_state": {"method": "r²SCAN+rVV10", "program": "dft", "energy_above_hull_meV_per_atom": 4, "magnetic_order": "ferromagnetic", "kind_of_order_is_decided_in_this_method": false}, "notes_on_the_results": {"notes": ["In 10²¹ V/m², Vzz comes out as +9.43 (asymmetry 0.03) at Ce1 and +12.2 (asymmetry 0.07) at Ce2. That isn't given as a value, since the f shell may be partly filled, and this calculation can't be relied on for which of its orbitals are filled.", "By Löwdin's projections, Cl1's p orbital along the axis of Vzz holds 1.80 electrons, and the two across it 1.80 each on average; Cl2's p orbital along the axis of Vzz holds 1.81 electrons, and the two across it 1.80 each on average; Cl3's p orbital along the axis of Vzz holds 1.81 electrons, and the two across it 1.80 each on average. These counts move charge from anions to cations, so they compare only between sites with like neighbours, and to about 0.03 electron. In our tests an imbalance of under 0.2 electron followed the gradient poorly.", "The gradients are those of the magnetic state, whose order, uneven filling of the orbitals or slight distortion can give a site a gradient or an asymmetry that the structure's symmetry forbids. Where it makes a site's atoms differ, the largest is given. Vzz runs from ±0.149 to 0.187 at Cl1. An NQR line leaves out the hyperfine field of that order, which would split it.", "The remaining notes are on the crystal's structure and ground state.", "The magnetic order is undecided, since no other order was obtained on this structure.", "A distortion to a lower symmetry shifts atoms by up to 0.01 Å, which is averaged out in the structure that is given."]}, "run_times": {"this_property": ["r²SCAN+rVV10 single point with electric field gradients, with its SCF unconverged (32 atoms, 72 k-points, spin-polarised): 2.1 h on 16 vCPUs (Intel Xeon).", "r²SCAN+rVV10 single point with electric field gradients (32 atoms, 72 k-points, spin-polarised): 42 min on 16 vCPUs (AMD EPYC).", "r²SCAN+rVV10 single point, with its SCF unconverged (32 atoms, 72 k-points, spin-polarised): 2.8 h on 16 vCPUs (Intel Xeon).", "r²SCAN+rVV10 single point (32 atoms, 72 k-points, spin-polarised): 68 min on 32 vCPUs (Intel Xeon).", "Together these used 126 vCPU-hours."]}}